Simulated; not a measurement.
{"material": "amorphous Hf₅₆Zr₂₀La₁₉Y₅ oxide", "nominal_atomic_percent": {"Hf": 19.44, "La": 6.6, "O": 65.28, "Y": 1.74, "Zr": 6.94}, "how_its_cells_were_made": "The learned potential PET-MAD-S 1.6 cooled 6 melts of about 99 atoms (starting temperature 4200 to 4500 K) at 95 to 840 K/ps, with its pressure corrected to DFT's, to 45% of their starting temperature, and then to 300 K in a few ps. VASP, in r²SCAN+rVV10 without spin, then relaxed each glass's atoms and volume at 0 K. Springs kept the hot anions from pairing. So fast a quench leaves more disorder than a real glass has, and the composition may really crystallise or unmix.", "cell": "Number 1 of 6. One cell's values scatter about the glass's.", "atoms_in_the_cell": {"Hf": 19, "La": 6, "O": 64, "Y": 2, "Zr": 7}, "structure": {"method": "A learned potential's quench, last relaxed in r²SCAN+rVV10 by our DFT code.", "cubic_cell_side_angstrom": 10.786, "positions_angstrom": {"Hf": [[3.59, 1.06, 1.15], [6.58, 1.64, 10.23], [7.92, 6.54, 2.65], [0.12, 5.99, 10.49], [7.03, 0.83, 2.93], [4.15, 9.93, 9.21], [1.9, 8.85, 1.35], [2.56, 8.95, 6.45], [0.81, 4.08, 7.25], [9.1, 3.21, 1.86], [3.41, 3.59, 9.81], [2.68, 1.6, 6.91], [6.84, 6.29, 6.37], [7.59, 5.8, 10.46], [4.03, 0.07, 4.16], [0.93, 9.79, 9.31], [3.02, 5.9, 1.33], [5.24, 8.63, 1.16], [4.41, 4.26, 6.58]], "La": [[2.09, 3.55, 3.86], [8.83, 9.27, 0.85], [5.56, 3.79, 2.39], [8.2, 9.25, 5.01], [0.22, 0.44, 3.37], [0.3, 6.97, 4.02]], "O": [[4.13, 8.89, 4.93], [7.38, 2.03, 1.23], [6.56, 9.79, 2.08], [10.01, 3.16, 8.23], [7.03, 8.16, 6.85], [8.58, 5.2, 6.47], [5.63, 8.54, 9.72], [2.53, 3.68, 6.17], [4.84, 2.56, 0.12], [7.59, 10.65, 10.13], [1.84, 2.88, 8.55], [3.48, 7.76, 0.18], [9.2, 6.71, 0.72], [7.69, 2.85, 3.6], [6.81, 7.33, 0.99], [9.72, 7.62, 5.89], [1.96, 4.99, 10.55], [8.54, 2.44, 6.18], [8.01, 10.66, 7.01], [2.37, 5.9, 3.36], [0.62, 5.78, 8.23], [0.74, 8.91, 7.43], [4.82, 6.31, 6.4], [1.25, 9.03, 3.19], [6.82, 6.64, 4.37], [0.23, 4.65, 5.38], [6.46, 6.12, 8.66], [7.47, 4.82, 1.54], [2.45, 10.76, 5.48], [3.61, 5.08, 8.29], [9.28, 5.24, 3.33], [0.3, 9.84, 0.67], [5.02, 1.43, 2.66], [7.36, 1.97, 8.43], [3.33, 3.98, 1.91], [3.71, 9.82, 2.15], [2.51, 1.21, 2.98], [0.48, 7.87, 9.73], [2.22, 7.22, 5.57], [9.07, 8.06, 3.06], [6.38, 3.96, 6.71], [10.17, 4.17, 0.44], [4.23, 1.76, 5.5], [10.52, 0.5, 8.89], [6.21, 0.17, 4.68], [10.42, 2.86, 3.48], [9.09, 5.73, 9.12], [5.46, 10.72, 7.97], [10.03, 1.62, 1.17], [7.33, 3.83, 9.97], [2.55, 10.24, 10.57], [2.55, 10.69, 8.08], [4.42, 4.65, 4.5], [4.61, 5.35, 10.72], [8.77, 10.73, 3.02], [0.74, 1.97, 6.32], [1.17, 6.91, 1.35], [4.52, 7.07, 2.46], [3.53, 8.26, 8.12], [4.31, 2.58, 8.01], [2.29, 2.17, 0.13], [5.05, 0.06, 0.03], [10.08, 10.63, 5.43], [8.88, 8.5, 8.98]], "Y": [[0.25, 2.34, 10.19], [6.29, 1.49, 6.56]], "Zr": [[4.54, 6.67, 9.11], [3.94, 6.78, 4.45], [9.18, 3.86, 4.86], [10.12, 7.34, 7.81], [8.1, 3.85, 8.08], [7.24, 9.49, 8.46], [9.79, 1.02, 6.98]]}}, "density": {"method": "The volume that VASP's r²SCAN+rVV10 gave after the learned potential's quench.", "known_error": "It was 4% from the measured density (root mean square) in 45 oxide glasses and dense films.", "g_per_cm3": 8.03}, "thermal_conductivity": {"method": "Calculated by the harmonic theory of Allen and Feldman, in r²SCAN+rVV10 without spin, by our plane-wave PAW DFT code. That relaxed the cell's atoms again at its volume, to 0.003 eV/Å, and found its force constants by perturbation theory, at 500 eV and Γ. They were interpolated to 4×4×4 wavevectors, with the long-ranged forces of the Born charges. A mode's diffusivity sums its couplings to the others by the heat flux, and we gave that sum's delta function a Gaussian's standard deviation of 1.1 meV, which is four spacings of the lower half of the modes. The modes have Bose–Einstein statistics, and the structure is frozen at every temperature. Anharmonicity, the long free paths of sound waves, any electrons' heat and a film's interfaces are left out.", "known_error": "It usually reads low, and it failed its check on films. For about 55 bulk oxide glasses at room temperature, it gave a median 0.8 of the measured value, and 0.65 to 1.1 for eight in ten. About a quarter of those were measured as diffusivities, which we multiplied by our own heat capacities. For 19 oxide and nitride films the median was 0.8 too, but that range was 0.5 to 1.6, and it predicted the changes between one laboratory's films no better than assuming none. In–Zn and In–Ga–Zn oxides read 0.45 to 0.75, and no oxide of Hf or Zr could be checked. Other temperatures are nearly unchecked, and the cold values can be much lower still, as Si₃N₄'s was at 100 K.", "at_300_k_w_per_m_k": 0.874, "along_x_y_and_z_at_300_k_w_per_m_k": [0.835, 0.87, 0.916], "by_temperature_w_per_m_k": {"100 K": 0.432, "150 K": 0.6, "200 K": 0.724, "250 K": 0.812, "300 K": 0.874, "400 K": 0.95, "500 K": 0.991, "600 K": 1.02}}, "dielectric_response": {"method": "Perturbation theory in r²SCAN+rVV10 by our DFT code, on a shifted 2×2×2 mesh, with the ions' part from the harmonic modes at Γ. One soft mode can dominate that part in a cell.", "known_error": "These weren't themselves checked against measurements. In 356 oxide cells both constants were a median 2% above those of a method in VASP, whose static constant erred by about 25% against measured oxides. That one was 1.6 to 1.8 times too high for five of nine films with much La or Zr, and only 0.4 to 0.6 of the four highest measured constants, those of Nb₂O₅, SrTa₂O₆, LaLuO₃ and a bismuth borate.", "electronic_dielectric_constant": 4.49, "static_dielectric_constant": 22.6, "mean_born_charges_e": {"Hf": 4.92, "La": 4.32, "O": -2.55, "Y": 3.96, "Zr": 5.13}}, "notes_on_the_results": {"remarks": ["1 of the 6 melts showed Bragg peaks at first, and ended amorphous only when cooled again, faster."]}, "run_times": ["r²SCAN+rVV10 relaxation, perturbation theory with a field and Allen–Feldman sums in our DFT code (98 atoms): 728 s on 16 vCPUs (AMD EPYC)."]}